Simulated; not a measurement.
{"formula": "CoF2", "space_group": "P4_2/mnm", "property": "electric field gradients and quadrupole couplings", "method": {"name": "r²SCAN+U (U = 2.3 eV on Co)", "program": "dft", "known_error": "In our tests on 74 crystals, none a known magnet or with a U, 83 quadrupole couplings lay typically 10% from the measured ones, but small ones can be far off, and in four salts with nearly degenerate d orbitals Fe's Mössbauer splittings were mostly 1.6 to 3 times too large."}, "notes": ["The gradients are for atoms at rest. Vzz is the tensor's principal value of largest size. A coupling is the size of eQVzz/h, for the isotope's tabulated quadrupole moment Q (Stone, IAEA, INDC(NDS)-0833, 2021).", "The gradients are those of the magnetic state, whose order, uneven filling of the orbitals or slight distortion can give a site a gradient or an asymmetry that the structure's symmetry forbids. Where it makes a site's atoms differ, the largest is given. An NQR line leaves out the hyperfine field of that order, which would split it.", "The remaining notes are on the crystal's structure and ground state.", "In our tests on five chlorides and bromides, the gap in r²SCAN with a U was up to 1.5 eV too narrow. We have tested no fluoride, whose gap may be several eV too narrow.", "r²SCAN+U can choose the wrong magnetic order, or give one to a crystal that really has none."], "caution": "The crystal's structure or ground state is in some doubt; see the notes after the results.", "structure": {"cell": {"a": 4.684, "c": 3.2}, "sites": [["Co", "2a", 0, 0, 0], ["F", "4f", 0.3046, 0.3046, 0]], "relaxed_in": "r²SCAN+U (U = 2.3 eV on Co)", "starting_structure": "a measured one from the Crystallography Open Database"}, "values": {"sites": {"Co": {"Vzz_1e21_V_per_m2": -9.8, "asymmetry": 0.03, "Vzz_axis": "along c", "isotope": "59Co", "quadrupole_coupling_size_MHz": 99.5, "highest_NQR_line_MHz": 21.3}, "F": {"Vzz_1e21_V_per_m2": -7.05, "asymmetry": 0.49}}}, "ground_state": {"method": "r²SCAN+U", "program": "dft", "energy_above_hull_meV_per_atom": 0, "magnetic_order": "antiferromagnetic"}, "notes_on_the_results": {"notes": ["By Löwdin's projections, Co's d orbitals hold 7.18 electrons, and dxy + dx²−y² − (dxz + dyz)/2 − dz² is −0.33, with z along the axis of Vzz. These counts move charge from anions to cations, so they compare only between sites with like neighbours, and to about 0.03 electron. A positive imbalance makes Vzz more positive, but uneven p orbitals, which aren't counted, often outweigh it.", "The remaining notes are on the crystal's structure and ground state.", "The electrons with a U may settle in several states, and this is the lowest that a search found in this cell."]}, "run_times": {"this_property": ["r²SCAN+U single point with electric field gradients (6 atoms, 512 k-points, spin-polarised): 12 s on 4 vCPUs (AMD EPYC).", "r²SCAN+U single point (6 atoms, 512 k-points, spin-polarised): 32 s on 4 vCPUs (Intel Xeon).", "Together these used 2.9 vCPU-minutes."]}}